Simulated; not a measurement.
{"formula": "NbFeOsGa", "space_group": "F-43m", "property": "magnetic ground state among collinear orders", "method": {"name": "r²SCAN", "program": "dft", "known_error": "On metals of V to Ni other than oxides and halides in our tests, it told rightly whether a magnet has a net moment or is an antiferromagnet in 82 of 96, made strong magnets' net moments 14% too large on average, and gave moments to 13 of 22 that have no magnetic order. Its competing phases and elements may have used any of our builds. Put on one zero, their energies agreed within 0.13 meV per atom in nine of ten, but about one magnetic run in fifty ended in another state."}, "notes": ["The moments are spins alone, and a site's is that within a sphere whose radius is about 0.4 of its atom's shortest bond.", "The values with spin–orbit coupling rest on a further run, with no atom moved and the spins started along c. All the others leave it out.", "r²SCAN puts the magnetic metals Cr, Fe and Co too low in energy beside many of their compounds, so one that has been made can seem unstable, most of all where that element is among its competing phases.", "Plain r²SCAN's moments in the antiferromagnetic metals that we tested were about right where the measured ones are large, but 1 to 2 μB too high where those are about 2 μB or less. Plain r²SCAN also gives moments, small or large, to many metals that have no magnetic order."], "caution": "Some of these results are doubtful; see the notes after them.", "values": {"magnetic_order": "antiferromagnetic", "kind_of_order_is_decided_in_this_method": false, "net_moment_μB_per_formula_unit": 0.0, "site_moments_μB": {"Fe": [2.45, -2.45], "Os": [0.17, -0.17]}, "with_spin_orbit": {"sizes_of_spin_moments_μB": {"Fe": 2.44, "Os": 0.16}}, "without_it_on_the_same_k_points": {"sizes_of_spin_moments_μB": {"Fe": 2.45, "Os": 0.17}}}, "structure": {"cell": {"a": 6.132}, "sites": [["Nb", "4a", 0, 0, 0], ["Fe", "4c", 0.25, 0.25, 0.25], ["Os", "4d", 0.75, 0.75, 0.75], ["Ga", "4b", 0.5, 0.5, 0.5]], "relaxed_in": "r²SCAN", "starting_structure": "a calculated one from the Open Quantum Materials Database"}, "ground_state": {"method": "r²SCAN", "program": "dft", "energy_above_hull_meV_per_atom": 78}, "notes_on_the_results": {"notes": ["The magnetic order is undecided, since the lowest states are too close to rank with confidence. The values are for one of them. Spins are opposed in 2/3 of the Fe–Fe pairs at 4.34 Å and in none at 6.13 Å. The spins form alternating (100) layers, 3.1 Å apart.", "This is the lowest state found from six collinear starts. With the two compared states relaxed and with the full k-points, this state lies 2.4 meV per Fe below the state without moments.", "In its magnetic order, a distortion strains the crystal by up to 0.7%, which is averaged out in the structure that is given."]}}